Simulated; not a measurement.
{"formula": "Li2Se", "space_group": "Fm-3m", "property": "relaxed structure and ground state", "method": {"name": "BEEF-vdW", "program": "VASP 6.6.1", "in_general": "The crystal is relaxed with density functional theory in VASP, a plane-wave PAW code, using BEEF-vdW, a nonlocal van der Waals functional that was trained on molecules, solids and surfaces, with spin. DFT starts from a learned potential's guess (PET-MAD or PET-OMat) where that lies near the starting structure, and from the starting structure too where the guess goes far. A few collinear magnetic orders are tried wherever a moment survives, and the relaxation keeps the starting symmetry unless such an order lowers it. All this is at 0 K, for perfectly ordered crystals, without zero-point energy, spin–orbit coupling or a Hubbard U. VASP gives the energies, forces and stresses, and our own optimiser moves the atoms and the cell, with the stress corrected for the finite cutoff."}, "values": {"volume_Å3_per_atom": 18.18, "density_g_per_cm3": 2.83, "formation_energy_eV_per_atom": -1.294, "band_gap_eV": 3.18, "least_direct_gap_eV": 3.53, "magnetic_order": "none"}, "structure": {"cell": {"a": 6.02}, "sites": [["Li", "8c", 0.25, 0.25, 0.25], ["Se", "4a", 0, 0, 0]], "relaxed_in": "BEEF-vdW", "starting_structure": "a measured one from the Crystallography Open Database", "before_relaxation": {"space_group": "Fm-3m", "cell": {"a": 6.005}, "sites": [["Li", "8c", 0.25, 0.25, 0.25], ["Se", "4a", 0, 0, 0]]}}, "measured": ["Measured at an unlisted temperature: a = 6.005 Å (Zintl et al., Zeitschrift für Elektrochemie und angewandte physikalische Chemie 40, 588, 1934; COD 1011373). Cells that old were often given in kX units, and so may be 0.2% too short. The relaxed volume is 0.8% larger."], "notes_on_the_results": {"notes": ["Relaxed Li₂Se: space group Fm-3m, 3 atoms in the primitive cell, 18.18 Å³ per atom, 2.83 g/cm³", "Neighbours: Li has 4 Se at 2.61 Å [LiSe₄ tetrahedron]. Se has 8 Li at 2.61 Å [SeLi₈ cube]. The shortest Li–Li distance is 3.01 Å.", "Formation energy: −1.294 eV per atom, from bcc Li (space group Im-3m) and trigonal Se (space group P3_121).", "Magnetism: no moments survive from a start with parallel spins.", "Band gap (BEEF-vdW): 3.18 eV, indirect, from Γ to X. The least direct gap is 3.53 eV, at Γ."]}, "run_times": {"this_calculation": ["VASP, BEEF-vdW single point, 2 runs (3 atoms): 12 s (5×5×5 k-mesh, spin-polarised, light settings) and 12 s (7×7×7 k-mesh) on 16 vCPUs (Intel Xeon).", "The learned potential PET-OMat, finite-difference Hessian to precondition DFT's relaxation (3 atoms): 13 s on 4 vCPUs (AMD EPYC).", "VASP, BEEF-vdW relaxation (3 atoms, 5×5×5 k-mesh, 3 steps): 21 s on 16 vCPUs (Intel Xeon).", "VASP, BEEF-vdW single point with band energies (3 atoms, 6×6×6 k-mesh, bands at 52 k-points): 17 s on 16 vCPUs (AMD EPYC).", "Together these used 17 vCPU-minutes."]}}